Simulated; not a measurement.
{"defect": "Ga in place of As (an antisite)", "place": "0.7 Å into the In₀.₅Ga₀.₅As from interface 1, the (001) interface of In₀.₅Ga₀.₅As under In₀.₅Al₀.₅As", "stack": "In₀.₅Al₀.₅As on In₀.₅Ga₀.₅As(001)", "series": ["Ga on the As site of In₀.₅Ga₀.₅As in a stack of In₀.₅Al₀.₅As on In₀.₅Ga₀.₅As(001), by its depth at interface 1, the (001) interface of In₀.₅Ga₀.₅As under In₀.₅Al₀.₅As"], "model": "The clean cell has 192 atoms and is 11.8 × 11.8 Å in the plane. It repeats 19 Å of In₀.₅Ga₀.₅As and 16 Å of In₀.₅Al₀.₅As, with no vacuum. The cell is a coherent (001) superlattice of 19 Å of In₀.₅Ga₀.₅As and 16 Å of In₀.₅Al₀.₅As, with InP's r²SCAN lattice constant in the plane (a = 5.907 Å). The In₀.₅Ga₀.₅As is stretched by 0.3%. The In₀.₅Al₀.₅As is stretched by 0.3%. An alloy is ordered, so that each site's four neighbours have their sublattice's mean composition, and its band edges differ somewhat from a random one's. It was built from the ideal lattices, and r²SCAN relaxed its atoms and its period.", "method": "Plane-wave PAW DFT in our DFT code, with waves that fade out about a cutoff of 510 eV and end at 561, the one k-point (¼, ¼, ¼) and 0.01 eV of Gaussian smearing. The meta-GGA r²SCAN and the screened hybrid HSE06 each relaxed all the atoms, at a fixed lattice. The learned potential PET-MAD, which knows no charge, relaxed 46 starts near this site and proposed 10 forms. Rough neutral single points, and then the relaxed states' orbitals, suggested which charges could be stable with the Fermi level between about -0.2 and 1.2 eV on HSE06's scale below. No charge past ±4 was tried, nor past ±2 in a cell that differs from the clean one only by an O atom or an added H. r²SCAN relaxed the likeliest forms, and some that were built by rule, with the charge +4, +3, +2, +1, 0, −1 or −2. In each charge that it held, it also relaxed any new form among the lowest two that another learned potential found from those forms and 32 or more distortions. That search had two rounds, whose starts and forms are counted together, repeats included. The second had more and other distortions, and handed up to twice as many forms to r²SCAN. HSE06 relaxed the lowest of them and further starts, with the charge +2, +1, 0, −1 or −2. Each charge's lowest state was then solved again, in every functional, with a free spin and a search for lower electronic states. A charge counts only if it stays at the defect. Its periodic images are removed by this study's own solution of Komsa and Pasquarello's model, with a Gaussian charge and a fitted dipole between layers of calculated permittivity, lined up at the far atoms. As a check, HSE06 relaxed each state again in a cell of twice the area, without that search. A layer's band edges are calculated apart, in the same functional on a k-mesh, and lined up by the potential at its inner atoms. They are the bulk material's, and lack a thin layer's confinement, though a monolayer's are those of the lone sheet. A crystal's have r²SCAN's shift from spin–orbit coupling, which nothing else has, and a glass's lie in the tails of its bands. No energy has vibrations or temperature.", "known_errors": "Against 10 measured levels of dangling bonds at Si and SiC under SiO₂, HSE06 was 0.58 eV off on average (28% of the gap). That failed our check, as it did no better between like cases than predicting no change. On Si its +1/0 levels were on average 0.31 eV too low (28%), and its 0/−1 levels 0.13 eV too high (12%). On SiC those of a C adatom over a second-layer C, which may not be the measured centre, were 2.01 eV too high (62%). Against 46 measured levels of main-group defects in bulk crystals, placed in the middle of such stacks' channels, HSE06 gave a value for 43, and was 0.13 eV off on average (7% of the gap). That missed our marks, but beat predicting no change between like cases. Against 24 measured levels of transition metals placed likewise, HSE06 was 0.18 eV off on average (13% of the gap). That passed our check. Against 7 measured valence offsets of heterojunctions, HSE06 was 0.12 eV off on average (23% of their size). That missed our marks, but beat predicting no change between like cases. HSE06's isotropic hyperfine couplings were a median of 22% from 9 measured ones. That missed our marks, but beat predicting no change between like cases. This stack's HSE06 barrier for holes from In₀.₅Ga₀.₅As into In₀.₅Al₀.₅As, as a mean over its interfaces, is 0.00 eV (1%) over the median of 2 laboratories' measurements. A 4×4 k-mesh moved r²SCAN's formation energies of seven defects by up to 0.03 eV (about 1%) in a stack on Si that is 12 Å wide, and a Si vacancy's by 0.18 eV (about 5%) in one of 11 Å. The search for forms had one round unless the method says two, and it can miss a lower one, above all in a glass. After one round, a harder search put some charge over 0.1 eV lower in r²SCAN in 18 of 70 random defects, by 0.55 eV on average (19% of those formation energies) and up to 1.3. After two, a third round did so in 8 of 50 others, by 0.47 eV on average (23% of those formation energies) and up to 1.0. A state with fewer than two unpaired electrons had our DFT code's light search for lower electronic states, and its standard one lowered none of 180 such states. In 139 defects, VASP's r²SCAN levels on the same structures differed by 0.02 eV on average (0.8% of the first layer's HSE06 gap).", "notes": ["At a level outside the gap of In₀.₅Ga₀.₅As, one of the two charges would in time give its carrier to those bands. It stays at the defect here, since this thin cell's gap is wider or its own atoms hold it."], "conventions": "Edges, levels and orbitals count from each functional's own valence edge of In₀.₅Ga₀.₅As, where that layer comes nearest to the defect. A formation energy has the Fermi level there, and exchanges atoms with α-Ga and grey As. A solid element has its r²SCAN structure, with rVV10 for As, a dense k-mesh, and no spin unless it's Cr, Mn, Fe, Co or Ni. A hybrid's energy for a metal is a doubtful zero, as the program often warned there of an unstable state, and its search lowered Co and Ni by 0.1 to 0.3 eV an atom. Atoms keep their numbers in the clean stack. The near atoms' places count from the defect's centre, with z across the layers. Each is at its periodic image nearest that, so a bond may cross the cell's edge. An IAO charge is an atom's charge in our DFT code's intrinsic atomic orbitals. A distortion includes any shift of whole layers against each other, which so small a cell can exaggerate.", "the_site_in_the_clean_stack_in_HSE06": {"atoms": [{"atom": "As98", "bonds_angstrom": ["Al 2.482", "Ga 2.489", "In 2.621", "In 2.623"], "bond_angles_degrees": [105.1, 108.6, 109.6, 109.7, 109.8, 113.7], "iao_charge": -0.23}]}, "band_edges_eV": {"HSE06": {"In₀.₅Ga₀.₅As": {"valence": 0.0, "conduction": 0.51}, "In₀.₅Al₀.₅As": {"valence": -0.22, "conduction": 1.11}}, "HISS": {"In₀.₅Ga₀.₅As": {"valence": 0.0, "conduction": 0.83}, "In₀.₅Al₀.₅As": {"valence": -0.24, "conduction": 1.47}}, "TASK": {"In₀.₅Ga₀.₅As": {"valence": 0.0, "conduction": 0.82}, "In₀.₅Al₀.₅As": {"valence": -0.26, "conduction": 1.62}}, "r²SCAN": {"In₀.₅Ga₀.₅As": {"valence": 0.0, "conduction": 0.19}, "In₀.₅Al₀.₅As": {"valence": -0.22, "conduction": 0.85}}, "G₀W₀ from HSE06, in the bulk crystal, on HSE06's scale, with no like correction to the defect's levels": {"known_error": "G₀W₀'s edges aren't shown to be better than the hybrids'. It has no vertex terms or vibrations, its gap of Si is 1.41 eV, or 26% over the 1.12 measured at room temperature, and a start from r²SCAN made seven crystals' gaps 6 to 15% narrower.", "In₀.₅Ga₀.₅As": {"valence": -0.54, "conduction": 0.13}, "In₀.₅Al₀.₅As": {"valence": -0.81, "conduction": 0.78}}}, "lowest held charges as the Fermi level rises through the gap of In₀.₅Ga₀.₅As": {"HSE06": ["0", "−1"], "HISS": ["+1", "0", "−1"], "TASK": ["0", "−1", "−2"], "r²SCAN": ["0"]}, "charge_transition_levels": [{"charges": "+2/+1", "eV": {"HSE06": -0.28, "HISS": -0.27, "TASK": -0.43}, "against In₀.₅Ga₀.₅As": {"under the valence edge": ["HSE06", "HISS", "TASK"]}, "in_HSE06": {"both_charges_can_be_the_lowest": true, "that without the shift of the whole In₀.₅Ga₀.₅As against the rest": 3.0, "from the edges of In₀.₅Ga₀.₅As, eV": {"over_valence": -0.28, "under_conduction": 0.8}, "from the edges of In₀.₅Al₀.₅As, eV": {"over_valence": -0.06, "under_conduction": 1.4}, "at the fixed atoms of charge +2": {"vertical_level_eV": -0.11, "relaxation_energy_eV": 0.17}, "eV in a cell of twice the area": -0.27}}, {"charges": "+1/0", "eV": {"HSE06": -0.06, "HISS": 0.06, "TASK": -0.18, "r²SCAN": -0.18}, "against In₀.₅Ga₀.₅As": {"under the valence edge": ["HSE06", "TASK", "r²SCAN"], "in the gap": ["HISS"]}, "in_HSE06": {"both_charges_can_be_the_lowest": true, "mass_weighted_distortion_angstrom_root_u": 6.9, "that without the shift of the whole In₀.₅Ga₀.₅As against the rest": 6.1, "note": "The two charges differ in their bonds, so the distortion and any relaxation energy include that rebonding, which may have a barrier.", "from the edges of In₀.₅Ga₀.₅As, eV": {"over_valence": -0.06, "under_conduction": 0.57}, "from the edges of In₀.₅Al₀.₅As, eV": {"over_valence": 0.16, "under_conduction": 1.17}, "at the fixed atoms of charge +1": {"vertical_level_eV": 0.22, "relaxation_energy_eV": 0.28}, "eV in a cell of twice the area": -0.15}}, {"charges": "0/−1", "eV": {"HSE06": 0.48, "HISS": 0.57, "TASK": 0.35, "r²SCAN": 0.24}, "against In₀.₅Ga₀.₅As": {"in the gap": ["HSE06", "HISS", "TASK"], "over the conduction edge": ["r²SCAN"]}, "in_HSE06": {"both_charges_can_be_the_lowest": true, "mass_weighted_distortion_angstrom_root_u": 5.8, "that without the shift of the whole In₀.₅Ga₀.₅As against the rest": 4.8, "from the edges of In₀.₅Ga₀.₅As, eV": {"over_valence": 0.48, "under_conduction": 0.03}, "from the edges of In₀.₅Al₀.₅As, eV": {"over_valence": 0.71, "under_conduction": 0.63}, "at the fixed atoms of charge 0": {"vertical_level_eV": 0.76, "relaxation_energy_eV": 0.28}, "at the fixed atoms of charge −1": {"vertical_level_eV": 0.24, "relaxation_energy_eV": 0.24}, "eV in a cell of twice the area": 0.49}}, {"charges": "−1/−2", "eV": {"HSE06": 0.8, "HISS": 0.96, "TASK": 0.78, "r²SCAN": 0.6}, "against In₀.₅Ga₀.₅As": {"over the conduction edge": ["HSE06", "HISS", "r²SCAN"], "in the gap": ["TASK"]}, "in_HSE06": {"both_charges_can_be_the_lowest": true, "mass_weighted_distortion_angstrom_root_u": 4.3, "from the edges of In₀.₅Ga₀.₅As, eV": {"over_valence": 0.8, "under_conduction": -0.28}, "from the edges of In₀.₅Al₀.₅As, eV": {"over_valence": 1.02, "under_conduction": 0.31}, "at the fixed atoms of charge −1": {"vertical_level_eV": 1.03, "relaxation_energy_eV": 0.23}, "at the fixed atoms of charge −2": {"vertical_level_eV": 0.57, "relaxation_energy_eV": 0.22}, "eV in a cell of twice the area": 0.8}}], "U = E(q+1) + E(q−1) − 2E(q), in eV, by q": {"+1": {"HSE06": 0.22, "HISS": 0.34, "TASK": 0.25}, "0": {"HSE06": 0.54, "HISS": 0.51, "TASK": 0.54, "r²SCAN": 0.42}, "−1": {"HSE06": 0.31, "HISS": 0.39, "TASK": 0.42, "r²SCAN": 0.35}}, "charge_states": [{"charge": "+2", "formation_energy_eV": {"HSE06": 2.78, "HISS": 2.89}, "in_HSE06": {"net_spin_moment_mu_B": 0, "atoms": [{"atom": "Ga193", "bonds_angstrom": {"Ga93": 2.434, "Al110": 2.682, "In90": 2.876}, "bond_angles_degrees": [101.9, 115.5, 130.3], "iao_charge": 0.0}], "new_bonds_angstrom": {"In90–Ga193": 2.88, "Ga93–Ga193": 2.43, "Al110–Ga193": 2.68}, "largest_move_of_a_host_atom_angstrom": {"within 5 Å": 0.33, "beyond": 0.12}, "localised_orbitals": [{"eV": -0.08, "spin": "both", "filling": 0.0, "share_on_the_near_atoms": 0.67, "largest_shares": {"Ga193": 0.23, "In90": 0.11, "Al110": 0.08, "As118": 0.06}}, {"eV": 0.38, "spin": "both", "filling": 0.0, "share_on_the_near_atoms": 0.73, "largest_shares": {"Ga193": 0.26, "In105": 0.19, "As113": 0.07, "As82": 0.05}}], "included_correction_for_periodic_images_eV": 0.1, "near_atoms_angstrom": {"Ga193": [-0.06, 0.01, -0.15], "Ga93": [1.05, 1.63, -1.58], "Al110": [0.96, -1.72, 1.63], "In90": [-2.09, -1.58, -1.42], "In105": [-2.23, 1.59, 1.64], "As118": [2.27, -0.03, 2.86], "As102": [2.33, -2.92, -0.04], "As86": [2.4, 0.07, -2.99], "As101": [2.41, 3.01, -0.04], "As82": [-0.33, -2.84, -2.9], "As113": [-0.34, 2.91, 2.86], "As81": [-0.34, 3.05, -3.02], "As114": [-0.45, -3.08, 3.03], "In107": [3.92, 1.48, 1.44], "In92": [3.95, -1.43, -1.5], "Al125": [0.96, 1.42, 4.39], "As104": [-3.62, -3.02, 0.05]}}, "change of HSE06's formation energy in a cell of twice the area, eV": 0.09}, {"charge": "+1", "formation_energy_eV": {"HSE06": 2.5, "HISS": 2.62, "r²SCAN": 2.52}, "in_HSE06": {"net_spin_moment_mu_B": 1, "atoms": [{"atom": "Ga193", "bonds_angstrom": {"Ga93": 2.429, "Al110": 2.596, "In90": 2.717}, "bond_angles_degrees": [107.3, 115.4, 126.2], "iao_charge": -0.12}], "new_bonds_angstrom": {"In90–Ga193": 2.72, "Ga93–Ga193": 2.43, "Al110–Ga193": 2.6}, "largest_move_of_a_host_atom_angstrom": {"within 5 Å": 0.28, "beyond": 0.09}, "hirshfeld_spins": {"Ga193": 0.26, "In90": 0.12, "Al110": 0.12, "As88": 0.06}, "hyperfine_couplings_MHz": [{"atom": "In90", "isotope": "In-115", "isotropic": 345.1, "principal_values": [284.4, 289.3, 461.5]}, {"atom": "Ga193", "isotope": "Ga-69", "isotropic": -63.8, "principal_values": [-161.5, -138.8, 109.0]}, {"atom": "As118", "isotope": "As-75", "isotropic": 64.5, "principal_values": [44.1, 45.7, 103.6]}, {"atom": "Al110", "isotope": "Al-27", "isotropic": 61.9, "principal_values": [44.4, 45.7, 95.6]}], "localised_orbitals": [{"eV": 0.21, "spin": "down", "filling": 0.0, "share_on_the_near_atoms": 0.72, "largest_shares": {"Ga193": 0.23, "Al110": 0.12, "In90": 0.11, "As88": 0.05}}, {"eV": 0.49, "spin": "up", "filling": 0.0, "share_on_the_near_atoms": 0.72, "largest_shares": {"Ga193": 0.24, "In105": 0.2, "As113": 0.07, "As82": 0.05}}, {"eV": 0.58, "spin": "down", "filling": 0.0, "share_on_the_near_atoms": 0.72, "largest_shares": {"Ga193": 0.24, "In105": 0.2, "As113": 0.07, "As82": 0.05}}], "included_correction_for_periodic_images_eV": 0.03, "near_atoms_angstrom": {"Ga193": [-0.11, -0.02, -0.13], "Ga93": [1.02, 1.6, -1.53], "Al110": [1.0, -1.61, 1.59], "In90": [-2.1, -1.43, -1.35], "In105": [-2.22, 1.55, 1.58], "As118": [2.35, -0.03, 2.93], "As102": [2.35, -2.94, -0.01], "As86": [2.38, 0.06, -2.97], "As101": [2.41, 3.01, -0.04], "As82": [-0.38, -2.82, -2.86], "As113": [-0.34, 2.87, 2.83], "As114": [-0.4, -3.03, 2.99], "As81": [-0.35, 3.04, -3.0], "In107": [3.92, 1.48, 1.45], "In92": [3.93, -1.44, -1.49], "As104": [-3.62, -3.0, 0.02], "Al125": [0.99, 1.42, 4.39]}}, "change of HSE06's formation energy in a cell of twice the area, eV": 0.11}, {"charge": "0", "formation_energy_eV": {"HSE06": 2.44, "HISS": 2.69, "r²SCAN": 2.34}, "in_HSE06": {"net_spin_moment_mu_B": 0, "atoms": [{"atom": "Ga193", "bonds_angstrom": {"Ga93": 2.419, "Al110": 2.459, "In90": 2.742, "In105": 2.846}, "bond_angles_degrees": [78.5, 107.7, 108.8, 109.8, 110.3, 129.9], "iao_charge": -0.22}], "new_bonds_angstrom": {"In90–Ga193": 2.74, "Ga93–Ga193": 2.42, "In105–Ga193": 2.85, "Al110–Ga193": 2.46}, "largest_move_of_a_host_atom_angstrom": {"within 5 Å": 0.4, "beyond": 0.2}, "localised_orbitals": [{"eV": 0.76, "spin": "both", "filling": 0.0, "share_on_the_near_atoms": 0.66, "largest_shares": {"Ga193": 0.21, "In105": 0.14, "In90": 0.09, "As82": 0.08}}], "included_correction_for_periodic_images_eV": 0.0, "near_atoms_angstrom": {"Ga193": [0.0, 0.0, 0.0], "Ga93": [0.99, 1.59, -1.54], "Al110": [1.07, -1.57, 1.56], "In90": [-2.14, -1.2, -1.22], "In105": [-2.19, 1.29, 1.28], "As86": [2.39, 0.07, -2.96], "As101": [2.41, 2.99, -0.05], "As102": [2.41, -2.99, 0.03], "As118": [2.43, -0.07, 2.98], "As82": [-0.41, -2.71, -2.75], "As113": [-0.39, 2.74, 2.72], "As114": [-0.35, -3.02, 2.97], "As81": [-0.36, 3.05, -2.99], "In92": [3.92, -1.44, -1.46], "In107": [3.93, 1.46, 1.46], "As104": [-3.59, -2.97, 0.02], "Al125": [0.99, 1.4, 4.34]}}, "change of HSE06's formation energy in a cell of twice the area, eV": 0.02}, {"charge": "−1", "formation_energy_eV": {"HSE06": 2.92, "HISS": 3.26, "r²SCAN": 2.58}, "in_HSE06": {"net_spin_moment_mu_B": 1, "atoms": [{"atom": "Ga193", "bonds_angstrom": {"Ga93": 2.412, "Al110": 2.442, "In90": 2.604, "In105": 2.683}, "bond_angles_degrees": [92.1, 107.9, 108.8, 110.3, 111.6, 122.0], "iao_charge": -0.4}], "new_bonds_angstrom": {"In90–Ga193": 2.6, "Ga93–Ga193": 2.41, "In105–Ga193": 2.68, "Al110–Ga193": 2.44}, "largest_move_of_a_host_atom_angstrom": {"within 5 Å": 0.23, "beyond": 0.08}, "hirshfeld_spins": {"Ga193": 0.23, "In105": 0.19, "In90": 0.08, "As113": 0.08}, "hyperfine_couplings_MHz": [{"atom": "In105", "isotope": "In-115", "isotropic": 1104.2, "principal_values": [1011.0, 1017.3, 1284.2]}, {"atom": "In90", "isotope": "In-115", "isotropic": 609.7, "principal_values": [572.4, 584.0, 672.7]}, {"atom": "As113", "isotope": "As-75", "isotropic": 134.4, "principal_values": [105.9, 108.4, 189.0]}, {"atom": "As82", "isotope": "As-75", "isotropic": 117.3, "principal_values": [90.3, 92.2, 169.4]}], "localised_orbitals": [{"eV": 0.04, "spin": "up", "filling": 1.0, "share_on_the_near_atoms": 0.65, "largest_shares": {"Ga193": 0.17, "Al110": 0.1, "In90": 0.06, "As88": 0.05}}, {"eV": 0.13, "spin": "down", "filling": 1.0, "share_on_the_near_atoms": 0.68, "largest_shares": {"Ga193": 0.19, "Al110": 0.11, "In90": 0.08, "As88": 0.05}}, {"eV": 0.26, "spin": "up", "filling": 1.0, "share_on_the_near_atoms": 0.7, "largest_shares": {"Ga193": 0.2, "In105": 0.13, "As82": 0.08, "As113": 0.08}}, {"eV": 1.02, "spin": "down", "filling": 0.0, "share_on_the_near_atoms": 0.74, "largest_shares": {"Ga193": 0.21, "In105": 0.17, "In90": 0.07, "As113": 0.07}}], "included_correction_for_periodic_images_eV": 0.02, "near_atoms_angstrom": {"Ga193": [-0.2, -0.02, 0.01], "Ga93": [0.93, 1.51, -1.48], "Al110": [1.02, -1.5, 1.52], "In90": [-2.03, -1.3, -1.33], "In105": [-2.04, 1.38, 1.37], "As86": [2.36, 0.04, -2.96], "As101": [2.36, 2.98, -0.04], "As102": [2.37, -2.98, 0.02], "As118": [2.4, -0.04, 2.98], "As82": [-0.42, -2.85, -2.87], "As113": [-0.38, 2.89, 2.85], "As114": [-0.35, -3.0, 2.96], "As81": [-0.37, 3.02, -2.98], "In92": [3.91, -1.46, -1.46], "In107": [3.91, 1.48, 1.45], "As104": [-3.58, -2.96, -0.01], "Al125": [0.99, 1.45, 4.36]}}, "change of HSE06's formation energy in a cell of twice the area, eV": 0.03}, {"charge": "−2", "formation_energy_eV": {"HSE06": 3.72, "HISS": 4.22, "r²SCAN": 3.17}, "in_HSE06": {"net_spin_moment_mu_B": 0, "atoms": [{"atom": "Ga193", "bonds_angstrom": {"Ga93": 2.397, "Al110": 2.415, "In105": 2.532, "In90": 2.542}, "bond_angles_degrees": [100.9, 106.4, 108.4, 109.1, 112.7, 117.9], "iao_charge": -0.54}], "new_bonds_angstrom": {"In90–Ga193": 2.54, "Ga93–Ga193": 2.4, "In105–Ga193": 2.53, "Al110–Ga193": 2.42}, "largest_move_of_a_host_atom_angstrom": {"within 5 Å": 0.16, "beyond": 0.05}, "localised_orbitals": [{"eV": 0.42, "spin": "both", "filling": 1.0, "share_on_the_near_atoms": 0.71, "largest_shares": {"Ga193": 0.2, "Al110": 0.12, "In90": 0.1, "As88": 0.06}}, {"eV": 0.61, "spin": "both", "filling": 1.0, "share_on_the_near_atoms": 0.74, "largest_shares": {"Ga193": 0.2, "In105": 0.16, "As113": 0.07, "As82": 0.06}}], "included_correction_for_periodic_images_eV": 0.11, "near_atoms_angstrom": {"Ga193": [-0.3, 0.0, 0.05], "Ga93": [0.89, 1.43, -1.45], "Al110": [0.99, -1.5, 1.45], "In90": [-1.9, -1.37, -1.37], "In105": [-1.92, 1.41, 1.38], "As101": [2.33, 2.96, -0.03], "As118": [2.36, -0.02, 2.96], "As86": [2.35, 0.01, -2.97], "As102": [2.37, -3.01, 0.01], "As82": [-0.4, -2.94, -2.94], "As113": [-0.4, 2.98, 2.93], "As114": [-0.36, -2.98, 2.95], "As81": [-0.37, 3.0, -2.96], "In107": [3.9, 1.48, 1.46], "In92": [3.91, -1.47, -1.46], "As104": [-3.57, -2.94, -0.04], "Al125": [0.98, 1.49, 4.35]}}, "change of HSE06's formation energy in a cell of twice the area, eV": 0.02}], "charges_tried_and_not_held": {"r²SCAN": {"+4": "a hole lay in the stack's own filled states, wholly or in part", "+3": "a hole lay in the stack's own filled states, wholly or in part", "+2": "a hole lay in the stack's own filled states, wholly or in part"}}, "agreement_of_the_functionals": {"formation_energies_of_one_sign": "5 of 5"}, "run_times": ["r²SCAN relaxation in our DFT code (192 atoms): 98 s on 16 vCPUs (AMD EPYC).", "search of the defect's forms with the learned potential PET-MAD, 2 runs (192 atoms): 77 to 87 s each on 16 vCPUs (Intel Xeon).", "r²SCAN single point with a search for lower states in our DFT code (192 atoms): 137 s on 32 vCPUs (AMD EPYC).", "r²SCAN rough single points on the proposed forms in our DFT code, 2 runs (192 atoms): 84 to 285 s each on 16 vCPUs (AMD EPYC 9755).", "r²SCAN relaxation in our DFT code, 31 runs (192 atoms): 14 to 49 s each on one H100.", "relaxations with a learned potential, and not DFT, 8 runs (192 atoms): 4 to 10 s each on one shared H100.", "r²SCAN single point with a search for lower states in our DFT code, 4 runs (192 atoms): 20 to 25 s each on one H100.", "HSE06 relaxation in our DFT code (192 atoms): 211 s on 32 vCPUs (AMD EPYC).", "HSE06 single point with a search for lower states in our DFT code (192 atoms): 59 s on one H200.", "HSE06 relaxation in our DFT code, 11 runs (192 to 384 atoms): 19 to 204 s each on one H100.", "HSE06 single point with a search for lower states in our DFT code, 11 runs (192 atoms): 63 to 118 s each on one H100.", "HISS single point with a search for lower states in our DFT code, 6 runs (192 atoms): 80 to 94 s each on one H100.", "TASK single point with a search for lower states in our DFT code, 5 runs (192 atoms): 18 to 40 s each on one H100.", "TASK single point with a search for lower states in our DFT code (192 atoms): 144 s on 32 vCPUs (AMD EPYC)."]}